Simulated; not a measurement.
{"formula": "CuAuIn2Se4", "space_group": "I-42m", "property": "Seebeck coefficient against doping and temperature", "of": {"carriers": "holes"}, "method": {"name": "Boltzmann equation at a constant relaxation time, on r²SCAN's bands with spin–orbit coupling and without rVV10", "program": "The DFT code and BoltzTraP2 26.3.1", "known_error": "In our tests on six undoped semimetals at 300 K, it had the wrong sign in four, and missed the measured coefficients by 9 to 177 μV/K. In later tests with the DFT code on ScAs and WSi₂, whose bands overlap by over 1 eV, it had the right signs, and missed their small coefficients by up to 7 μV/K. In our tests on 18 doped crystals with gaps under 1 eV in r²SCAN, it missed 76 measured coefficients by 24 μV/K in the median, and nine in ten by under 100."}, "notes": ["BoltzTraP2 interpolated the bands from 176 k-points that symmetry leaves distinct, and misses further points near the edges by about 3 meV.", "The undoped values hang on the gap, and the coefficient above all on the assumption that electrons and holes have the same relaxation time.", "Each mass is that of one parabolic band with as many holes and the same conductivity or Seebeck coefficient. Those are of the holes alone, and count the undoped crystal's own among them.", "The values without an axis are for grains of all orientations side by side.", "While one sign of carrier conducts, the coefficient depends on how the relaxation time changes with energy, and not on its length. The second set of values has scattering in proportion to the density of states, which in doped crystals missed measurements by more, nearly always falling short, and sometimes had the wrong sign.", "Doping only moves the Fermi level in the static crystal's bands, which is crude at 10²¹ per cm³. Phonon drag and polarons are left out, and whether the crystal can be so doped or so heated isn't calculated.", "The remaining notes are on the crystal's structure and ground state.", "r²SCAN+rVV10 puts Cu's and Ag's filled d levels too high, so such a compound's gap is typically 0.6 to 1.1 eV too narrow, and can close."], "caution": "Some of these results are doubtful; see the notes after them.", "structure": {"cell": {"a": 5.918, "c": 11.695}, "sites": [["Cu", "2a", 0, 0, 0], ["Au", "2b", 0, 0, 0.5], ["In", "4d", 0, 0.5, 0.25], ["Se", "8i", 0.2353, 0.2353, 0.1159]], "relaxed_in": "r²SCAN+rVV10", "starting_structure": "a calculated one from the Alexandria database"}, "values": {"net_doping_per_cm3": [1e+18, 1e+19, 1e+20, 1e+21], "seebeck_coefficient_microvolt_per_K": {"300 K": [-30, 96, 159, 56], "600 K": [-24, 20, 201, 105], "900 K": [-24, -2, 161, 142]}, "seebeck_coefficient_with_scattering_by_density_of_states_microvolt_per_K": {"300 K": [-92, -129, -30, 28], "600 K": [-69, -81, -126, 33], "900 K": [-57, -63, -101, -17]}, "seebeck_coefficient_by_axis_microvolt_per_K": {"a": {"300 K": [-26, 95, 155, 58], "600 K": [-18, 26, 202, 109], "900 K": [-16, 7, 170, 148]}, "c": {"300 K": [-40, 97, 168, 51], "600 K": [-37, 7, 197, 95], "900 K": [-40, -21, 140, 127]}}, "conductivity_over_relaxation_time_1e18_per_ohm_m_s": {"300 K": [0.88, 0.86, 4.0, 34], "600 K": [2.5, 2.3, 4.2, 33], "900 K": [4.5, 4.4, 5.3, 31]}, "conductivity_over_relaxation_time_by_axis_1e18_per_ohm_m_s": {"a": {"300 K": [0.94, 0.93, 4.2, 36], "600 K": [2.5, 2.4, 4.5, 35], "900 K": [4.6, 4.5, 5.5, 33]}, "c": {"300 K": [0.76, 0.72, 3.6, 31], "600 K": [2.3, 2.2, 3.8, 29], "900 K": [4.4, 4.2, 4.7, 26]}}, "undoped_seebeck_coefficient_microvolt_per_K": {"300 K": -42, "600 K": -29, "900 K": -26}, "undoped_seebeck_coefficient_with_scattering_by_density_of_states_microvolt_per_K": {"300 K": -87, "600 K": -67, "900 K": -56}, "undoped_seebeck_coefficient_by_axis_microvolt_per_K": {"a": {"300 K": -37, "600 K": -23, "900 K": -18}, "c": {"300 K": -52, "600 K": -41, "900 K": -42}}, "undoped_conductivity_over_relaxation_time_1e18_per_ohm_m_s": {"300 K": 0.92, "600 K": 2.5, "900 K": 4.5}, "undoped_conductivity_over_relaxation_time_by_axis_1e18_per_ohm_m_s": {"a": {"300 K": 0.98, "600 K": 2.5, "900 K": 4.6}, "c": {"300 K": 0.8, "600 K": 2.4, "900 K": 4.4}}, "undoped_carriers_of_each_sign_per_cm3": {"300 K": 3.6e+18, "600 K": 1.2e+19, "900 K": 2.6e+19}, "fermi_level_below_the_valence_band_top_eV": {"300 K": [-0.05, -0.02, 0.05, 0.22], "600 K": [-0.11, -0.09, 0.01, 0.2], "900 K": [-0.17, -0.15, -0.05, 0.17]}, "conductivity_mass_in_electron_masses": {"300 K": [0.7, 0.7, 0.72, 0.82], "600 K": [0.75, 0.75, 0.76, 0.85], "900 K": [0.82, 0.82, 0.83, 0.92]}, "seebeck_mass_in_electron_masses": {"300 K": [1.3, 1.3, 1.5, 1.9], "600 K": [1.6, 1.6, 1.7, 1.9], "900 K": [1.8, 1.8, 1.8, 1.9]}, "highest_power_factor_over_relaxation_time_1e10_W_per_m_K2_s": {"300 K": 12, "600 K": 37, "900 K": 62}, "doping_at_that_power_factor_per_cm3": {"300 K": 4e+20, "600 K": 8e+20, "900 K": 1e+21}, "seebeck_coefficient_at_that_power_factor_microvolt_per_K": {"300 K": 96, "600 K": 119, "900 K": 142}, "with_a_coefficient_of_at_least_100_microvolt_per_K": {"highest_power_factor_over_relaxation_time_1e10_W_per_m_K2_s": {"300 K": 12}, "doping_at_that_power_factor_per_cm3": {"300 K": 3e+20}, "seebeck_coefficient_at_that_power_factor_microvolt_per_K": {"300 K": 101}}, "gap_of_these_bands_eV": 0.01}, "ground_state": {"method": "r²SCAN+rVV10", "program": "dft", "energy_above_hull_meV_per_atom": 55, "magnetic_order": "none"}, "notes_on_the_results": {"notes": ["The undoped crystal's own electrons and holes change the coefficient by 10 μV/K or more up to 10¹⁹ per cm³ at 300 K, up to 10²⁰ at 600 K and up to 10²⁰ at 900 K, and the second set's often at heavier doping and lower temperature too. Those values, of which some even have their sign reversed, hang on the gap, and on giving electrons and holes the same relaxation time. r²SCAN usually makes a gap too narrow. HSE06 gives these bands a gap of 0.22 eV.", "The bands have next to no gap or overlap, against a gap or overlap of under 0.05 eV without spin–orbit coupling. A narrow gap or an overlap can change much with the method, and these results with it.", "Within 0.3 eV of their top, the valence bands have maxima at Γ (one valley) and at a point near k = (0, 0, 0.11) (2 valleys, 0.06 eV lower). Here k is in the reciprocal axes of the conventional cell. Valleys with a barrier of under 15 meV between them count as one.", "If the real crystal has a gap, even HSE06 may leave it too narrow or closed, since the structure was relaxed without one, which can move the bonds that set it.", "The highest power factor is sought among the dopings of 10¹⁷ to 10²¹ per cm³ that give the coefficient the carriers' own sign, and leave the Fermi level within 0.5 eV of the gap. At 900 K it is still rising at one of those limits. At 300 K its coefficient is under 100 μV/K in size, so the carriers' own conduction of heat would leave a poor thermoelectric."]}, "run_times": {"this_property": ["r²SCAN single point, 2 runs (8 atoms): 14 s (75 k-points) and 29 s (432 k-points) on 4 vCPUs (Intel Xeon).", "r²SCAN single point with band energies, 2 runs (8 atoms, 245 k-points): 24 s (bands at 3 k-points) and 51 s (bands at 105 k-points) on 4 vCPUs (Intel Xeon).", "r²SCAN single point with band energies (8 atoms, 245 k-points, bands at 336 k-points): 27 s on 16 vCPUs (Intel Xeon).", "r²SCAN+SOC single point with band energies, 4 runs (8 atoms, 245 k-points): from 23 s (bands at 19 k-points) to 37 s (bands at 74 k-points) on 16 vCPUs (Intel Xeon), summing to 1.9 min.", "BoltzTraP2, band interpolation and Boltzmann transport (8 atoms, 10 bands, 176 irreducible k-points): 11 s on 4 vCPUs (AMD EPYC).", "BoltzTraP2, band interpolation and search for valleys (8 atoms, 10 bands, 176 irreducible k-points): 12 s on 4 vCPUs (AMD EPYC).", "Together these used 47 vCPU-minutes."]}}